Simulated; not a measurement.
{"film": "amorphous InGaZnO₄ (cooled at 270 K/ps)", "defect": "two H in an oxygen vacancy", "method": "Plane-wave PAW DFT in VASP 6.6.1, with the potentials In_d, Ga_d_GW, Zn, O and H, at 450 eV, in a periodic amorphous cell of about 72 metal atoms, made self-consistent at the one k-point (¼, ¼, ¼). Each run begins with a rough one in PBEsol, which in a charged cell gives a BRMIX warning, as it starts from neutral atoms. Every run is a single point at a structure that r²SCAN relaxed in our DFT code, in a cell that a learned potential had quenched. A defect's structure is a minimum from a search about one site. It needn't be the lowest there, nor its charge the stable one. The cell has one defect for about 100 O, and a uniform background cancels any charge. Its O are matched to the perfect film's by the least movement, which also names any vacant site, and a distance from the defect is from the nearest of that site and its H. r²SCAN and LAK are meta-GGAs, and HSE06 is a screened hybrid. A quadrupole coupling, as NMR sees it, is C_Q = eQV_zz/h, where V_zz is the largest principal value in size of the electric field gradient at the nucleus, with the atoms at rest and no spin. η is that tensor's asymmetry, from 0 to 1, and near 1 the sign of C_Q means little. Q is 2.85783 for ²H, −25.58 for ¹⁷O, 772 for ¹¹⁵In, 107 for ⁷¹Ga and 122 for ⁶⁷Zn, in mb (Pyykkö, Mol. Phys. 116, 1328, 2018), the last good to 8%. The cores are frozen, so their polarisation is left out. The atoms described are any H, any hydroxyl's O, the nearest metal to any H on metal and, where electrons are trapped, the nearby metal or pair of metals whose spheres gain most s electrons in r²SCAN. Beside an H, those must also match the metals that hold the electrons in our DFT code. If that leaves no O or no metal, the most changed one is added, which is that within 4 Å whose 1s level the defect moves most, up or down. In, Ga and Zn count as bonded to O within 2.65, 2.35 and 2.5 Å, and to H within 2.45, 2.2 and 2.25, and H to O within 1.3.", "film's_making": "The film is modelled by 8 cubic, periodic and stoichiometric cells of 168 atoms, with no surface and no hydrogen of their own. A learned potential cooled each from a melt, at 270 K/ps from 1,900 to 700 K, at no pressure. r²SCAN relaxed the cells to zero pressure, though a cube keeps a shear stress of about 1 GPa, and aged them: it put a vacancy (neutral, and +2) or a proton at each O, or a hydride beside each metal atom, relaxed, undid that and relaxed again, and kept any form that was over 0.04 eV lower with no O–O or metal–metal bond. A wider search can still find lower ones. A sputtered or ALD film isn't made so, and its structure may differ.", "known_errors": "Against PySCF's r²SCAN with all electrons in 11 small molecules, the gradients at In, Ga and Zn were on average 10 to 12% too small with the usual potentials, and 2 to 4% with semicore ones, which free the next s and p shells. With either they were about 4% too small at O, and 3% too large at H. In four cells of amorphous InGaZnO₄, semicore potentials raised In's by 10%, Ga's by 9% and Zn's by 4%. No value here is corrected for that. In five defects' cells with the usual potentials, a cutoff of 600 eV or four k-points moved an element's in r²SCAN by under 1% on average. No larger cell was tried, and no second code has repeated a film.", "lab_check": "Against seven measured couplings of Zn, Ga and O in crystalline oxides and hydroxides, r²SCAN's median miss was 20%, which misses our bar of 15%, LAK's 20% and HSE06's 18%. r²SCAN's were 20 to 26% too small at three Ga, 43% at the one Zn, and up to 17% too large at three O. With semicore potentials, which we tried afterwards, its median miss was 18%. We found none at In or H, or in a film.", "series": "Quadrupole couplings: pairs of H in oxygen vacancies in amorphous InGaZnO₄ (cooled at 270 K/ps)", "cell": {"name": "cell 3, site 167", "atoms_with_no_defect": "In24 Ga24 Zn24 O96", "side_Å": 13.01, "film's_density_g/cm³": 5.75}, "charge": "+2", "hydrogen_is": "one H on metal and a hydroxyl", "metals_about_the_vacant_site_in_the_perfect_film": "In2Zn2", "atoms_within_4_Å_of_the_defect_or_described_below,_by_their_numbers_in_this_cell,_xyz_in_Å": "the vacant site: -0.06 -0.13 -0.35; H 167: 0.00 0.00 0.00; H 168: -1.30 -1.64 -1.43; O 139: -2.07 -1.10 -1.71; Zn 65: 1.56 0.45 -0.16; Zn 67: -1.14 1.02 0.75; O 136: 0.55 -3.02 -1.66; O 118: -2.64 -3.07 -0.14; Ga 31: -3.38 -1.18 -0.24; In 8: -2.75 -2.23 -3.50; O 112: -1.77 1.82 -1.02; O 155: 0.50 -0.47 -3.19; O 122: 0.35 2.73 0.44; O 150: 2.31 -0.22 1.54; O 148: -2.37 -0.75 1.33; In 20: -1.10 0.89 -2.83; O 77: 2.87 -0.87 -0.88; Zn 69: -0.27 -4.08 -3.05; O 78: -2.46 -4.27 -2.79; O 162: 0.50 2.23 -2.51; O 128: -0.82 -2.84 -4.41; O 85: -2.11 -0.31 -4.29; In 7: -1.66 -2.90 1.63; In 5: 2.03 -1.66 -2.59; O 157: 0.42 -3.18 1.25; Ga 25: -3.06 -4.60 -1.05; O 119: 2.89 1.89 -0.83; Ga 26: -0.17 3.35 -1.26; Ga 41: 1.23 -3.92 -0.23; O 123: -1.57 2.20 2.39; O 154: -4.22 0.44 -0.81; Ga 34: 1.89 0.53 3.10; In 10: -0.04 -0.87 -5.12", "about_this_form": ["The film doesn't go back once this defect is undone, so its changes include a lasting rearrangement."], "nuclei": [{"nucleus": "²H of atom 167", "is": "an H on metal", "neighbours_(and_how_many_O_each_metal_has)": "Zn at 1.63 Å (3 O), Zn at 1.70 Å (4 O); nearest O at 2.74 and 2.79 Å", "C_Q_MHz": {"r²SCAN": 0.063, "LAK": 0.065, "HSE06": 0.065}, "η": {"r²SCAN": 0.46, "LAK": 0.45, "HSE06": 0.46}}, {"nucleus": "²H of atom 168", "is": "a hydroxyl's H", "neighbours_(and_how_many_O_each_metal_has)": "nearest O at 0.978 and 2.33 Å; its O has Ga at 1.97 Å (5 O), In at 2.22 Å (6 O), In at 2.48 Å (6 O)", "C_Q_MHz": {"r²SCAN": 0.263, "LAK": 0.262, "HSE06": 0.264}, "η": {"r²SCAN": 0.03, "LAK": 0.03, "HSE06": 0.03}}, {"nucleus": "¹⁷O of atom 139", "is": "a hydroxyl's O", "neighbours_(and_how_many_O_each_metal_has)": "Ga at 1.97 Å (5 O), In at 2.22 Å (6 O), In at 2.48 Å (6 O); H at 0.978 Å", "from_the_defect_Å": 0.98, "in_the_perfect_film": "Ga at 1.87 Å (4 O), In at 2.14 Å (6 O), In at 2.25 Å (6 O), In at 2.33 Å (6 O)", "moved_from_there_Å": 0.4, "in_the_perfect_film_in_r²SCAN": {"C_Q_MHz": 2.68, "η": 0.77}, "C_Q_MHz": {"r²SCAN": -5.62, "LAK": -5.94, "HSE06": -5.57}, "η": {"r²SCAN": 0.32, "LAK": 0.28, "HSE06": 0.34}}, {"nucleus": "⁶⁷Zn of atom 65", "is": "the nearest metal to an H on metal", "neighbours": "O at 1.97, 1.99 and 2.07 Å; H at 1.63 Å; nearest metal Zn at 2.91 Å", "from_the_defect_Å": 1.63, "in_the_perfect_film": "O at 1.87, 1.96, 2.00 and 2.01 Å; nearest metal In at 3.08 Å", "moved_from_there_Å": 0.19, "in_the_perfect_film_in_r²SCAN": {"C_Q_MHz": -21.8, "η": 0.78}, "C_Q_MHz": {"r²SCAN": -17.9, "LAK": -18.5, "HSE06": -19.1}, "η": {"r²SCAN": 0.87, "LAK": 0.84, "HSE06": 0.81}}], "other_atoms_within_4_Å": {"columns": "the atom (and its neighbours), its distance from the defect in Å, C_Q in MHz in the perfect film in r²SCAN, the same here in r²SCAN, LAK and HSE06, and η here in r²SCAN", "rows": ["Zn 67 (4 O and 1 H, was 5 O) 1.70 21.5 -13.6 -14.2 -14.4 0.86", "O 136 (InGaZn, was In2GaZn) 2.33 -1.89 3.99 3.69 4.13 0.52", "O 118 (InGa2, was InGaZn) 2.35 -4.87 5.62 5.22 5.84 0.73", "Ga 31 (5 O, was 4 O) 2.44 8.4 14.0 14.1 14.4 0.35", "In 8 (6 O) 2.59 -83 -110 -109 -115 0.67", "O 112 (InGa2Zn) 2.68 1.96 2.86 2.74 2.97 0.44", "O 155 (In3) 2.77 6.13 6.62 6.18 6.89 0.52", "O 122 (In2GaZn) 2.79 2.26 1.98 1.92 2.03 0.67", "O 150 (InGaZn) 2.79 5.00 4.78 4.30 5.01 0.86", "O 148 (InGaZn2) 2.82 2.47 1.24 1.16 1.33 0.42", "In 20 (6 O) 2.87 154 281 280 296 0.79", "O 77 (In3Zn) 3.07 -2.55 -2.84 -2.69 -2.97 0.41", "Zn 69 (4 O) 3.11 28.6 32.1 32.7 32.7 0.21", "O 78 (InGaZn2) 3.18 -2.05 2.19 2.06 2.31 0.32", "O 162 (In2Ga) 3.25 4.54 4.83 4.41 5.09 0.30", "O 128 (In2Zn2) 3.25 0.88 -0.93 -0.83 -1.02 0.60", "O 85 (In4) 3.25 -3.55 -3.78 -3.56 -3.93 0.64", "In 7 (5 O, was 6 O) 3.33 357 -308 -305 -326 0.33", "In 5 (5 O) 3.43 292 -226 -224 -237 0.90", "O 157 (InGa2) 3.44 3.87 4.40 4.06 4.59 0.22", "Ga 25 (4 O) 3.47 -16.2 -7.5 -7.5 -7.7 0.60", "O 119 (In3Zn) 3.55 3.33 3.48 3.15 3.71 0.89", "Ga 26 (5 O) 3.58 23.8 22.5 22.7 23.1 0.67", "Ga 41 (4 O) 3.61 14.1 -10.9 -10.9 -11.4 0.33", "O 123 (InZn3) 3.61 2.44 -1.53 -1.52 1.55 0.89", "O 154 (Ga2Zn) 3.63 4.79 5.72 5.27 5.91 0.65", "Ga 34 (4 O) 3.67 -17.1 -18.5 -18.5 -19.4 0.83", "In 10 (6 O) 3.98 288 268 264 281 0.72"]}, "run_times": ["r²SCAN ground state, with core levels and field gradients, in VASP, 2 runs (168 to 169 atoms): 612 to 626 s each on 16 vCPUs (AMD EPYC, Intel Xeon).", "LAK ground state, with core levels and field gradients, in VASP (169 atoms): 778 s on 16 vCPUs (AMD EPYC).", "HSE06 ground state, with core levels and field gradients, in VASP (169 atoms): 2,387 s on 16 vCPUs (AMD EPYC)."]}